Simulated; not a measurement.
{"formula": "Ra3Y2MoO9", "space_group": "P-3m1", "property": "relaxed structure and formation energy", "method": {"name": "r²SCAN", "program": "dft", "known_error": "On oxides and halides in our tests, it missed measured formation enthalpies by 0.07 eV per atom and volumes by 1% on average."}, "notes": ["A learned potential took the relaxation's first steps, and DFT finished it. No distortion of lower symmetry was looked for, except any that an order of spins or orbitals brings, so the crystal may be unstable against one.", "The values with spin–orbit coupling rest on a further run, with no atom moved. All the others leave it out.", "The hull is built from a list of measured and predicted phases of these elements, in the same method. Most of those were relaxed by a learned potential and then loosely by DFT, which in a few left the potential's cell as it was.", "In our tests the cohesive energies of 22 transition metals missed by 0.4 eV per atom on average, and a compound carries its elements' errors in proportion.", "A label such as Ra1 counts that element's sites, in the structure's order.", "The formation energy is relative to bcc Ra, hcp Y (ferromagnetic in r²SCAN, unlike the real metal; the moments lower that metal by about 40 meV per Y atom), bcc Mo and O₂ molecules.", "Nearly all the compounds of Ra from which the hull is built are copies of like elements' compounds, so a missing competing phase is likelier than usual.", "Radium has no stable isotope, so this crystal is radioactive.", "The gap in r²SCAN is typically 20 to 30% too narrow, by our tests."], "values": {"formation_energy_eV_per_atom": -3.132, "energy_above_hull_meV_per_atom": 0, "cohesive_energy_eV_per_atom": 6.05, "band_gap_eV": 2.32, "gap_is_direct": false, "least_direct_gap_eV": 2.39, "density_g_per_cm3": 7.6, "volume_Å3_per_atom": 15.95, "magnetic_order": "none", "formation_energy_with_spin_orbit_eV_per_atom": -3.131, "band_gap_with_spin_orbit_eV": 2.27, "least_direct_gap_with_spin_orbit_eV": 2.32, "dimensions_of_bonding": 3, "is_polar": false, "nearest_neighbours_Å": {"Mo–O": 1.93, "Y–O": 2.16, "Ra–O": 2.98}, "neighbours": {"Ra1": "12 O (6 at 3.05 and 6 at 3.06 Å) [RaO₁₂ cuboctahedron]", "Ra2": "12 O (3 at 2.98, 6 at 3.06 and 3 at 3.10 Å) [RaO₁₂ cuboctahedron]", "Y": "6 O (3 at 2.16 and 3 at 2.36 Å) [YO₆ octahedron]", "Mo": "6 O at 1.93 Å [MoO₆ octahedron]", "O1": "2 Y at 2.16 Å (180° apart) and 4 Ra (2 at 2.98 and 2 at 3.05 Å)", "O2": "1 Mo at 1.93 Å, 1 Y at 2.36 Å and 4 Ra (3 at 3.06 and 1 at 3.10 Å)"}, "shortest_distances_of_other_pairs_Å": {"Ra–Y": 3.66, "Ra–Mo": 3.72}, "lowest_mixture_of_other_formulas": [{"formula": "Ra3Y4O9", "space_group": "R32", "share_of_atoms": 0.533, "formation_energy_eV_per_atom": -3.401, "structure_is_by_analogy": true}, {"formula": "Ra3Mo2O9", "space_group": "R-3c", "share_of_atoms": 0.467, "formation_energy_eV_per_atom": -2.732, "structure_is_by_analogy": true}], "energy_above_that_mixture_meV_per_atom": -44}, "structure": {"cell": {"a": 6.092, "c": 7.446}, "sites": [["Ra", "1a", 0, 0, 0], ["Ra", "2d", "1/3", "2/3", 0.3229], ["Y", "2d", "1/3", "2/3", 0.8319], ["Mo", "1b", 0, 0, 0.5], ["O", "3e", 0.5, 0, 0], ["O", "6i", 0.1506, 0.8494, 0.6481]], "relaxed_in": "r²SCAN", "before_relaxation": {"source": "a guess, made by putting other elements into another crystal's structure, with its cell estimated from like compounds, by learned potentials and a fit to DFT's volumes", "space_group": "P-3m1", "cell": {"a": 6.129, "c": 7.487}, "sites": [["Ra", "1a", 0, 0, 0], ["Ra", "2d", "1/3", "2/3", 0.3274], ["Y", "2d", "1/3", "2/3", 0.8319], ["Mo", "1b", 0, 0, 0.5], ["O", "3e", 0.5, 0, 0], ["O", "6i", 0.1518, 0.8482, 0.6494]]}}, "notes_on_the_results": {"notes": ["Through its 12 O, Ra1 shares faces with 6 Ra, 6 Y and 2 Mo, and corners with 12 Ra. Through its 12 O, Ra2 shares faces with 6 Ra, 5 Y and 3 Mo, and corners with 12 Ra. Through its 6 O, Y shares faces with 8 Ra, and corners with 3 Y (Y–O–Y 180°) and 3 Mo. Through its 6 O, Mo shares faces with 8 Ra, and corners with 6 Y.", "Another structure of this formula, one built by analogy with a form of Ba₃Y₂MoO₉, in space group Immm, lies 14 meV per atom above the crystal.", "The relaxed crystal is itself among the listed phases, one built by analogy with a form of Ba₃Lu₂MoO₉.", "No moments survive from a start with parallel spins.", "The band gap is indirect, from A to L. The least direct gap lies at Γ."]}, "run_times": {"relaxation_and_ground_state": ["The learned potential PET-MAD, first guess at the structure, which DFT may not use (15 atoms): 14 s on 4 vCPUs (Intel Xeon).", "r²SCAN single point, 3 runs (15 atoms): from 6 s (36 k-points) to 18 s (36 k-points, spin-polarised) on 4 vCPUs (AMD EPYC), summing to 37 s.", "r²SCAN relaxation (15 atoms, 36 k-points, 7 steps): 67 s on 4 vCPUs (Intel Xeon).", "r²SCAN single point with band energies, 2 runs (15 atoms, 36 k-points): 14 s (bands at 38 k-points) and 20 s (bands at 13 k-points) on 4 vCPUs.", "r²SCAN+SOC single point with band energies (15 atoms, 36 k-points, bands at 8 k-points): 27 s on 16 vCPUs (Intel Xeon).", "Together these used 17 vCPU-minutes."]}}